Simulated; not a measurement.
{"formula": "Mg8Ga2Sn", "space_group": "C2/m", "property": "orbital make-up of the electronic states", "method": {"name": "r²SCAN, with Löwdin's projections of the states", "program": "our DFT code", "known_error": "In our tests on 61 crystals, our DFT code and VASP agreed within 0.05 eV on a centre and 1 point on a share nine times in ten, but another choice of orbitals often changes a share by 10 to 60% of itself, and typically moves a centre by 0.1 eV, or by 0.3 for an early metal's d and 0.7 for a metal's p."}, "notes": ["Our DFT code projects the states on free atoms' orbitals, made orthogonal by Löwdin's method, and our own script averages over energy, so counts and shares are approximate.", "A shell's centre is the mean energy of the middle 80% of its filled states, over all its element's atoms, and its marks are the means around their 10% and 90% points. Its count includes its share of the bonds, so a formally empty shell has one too.", "Energies are from the Fermi level, and states are counted down to −17 eV. A shell may have gaps between its marks, so its centre is a mean and needn't be a level. Weight in a distant band can pull a mark far out, and the centre too.", "Densities of states are of both spins, and are converged to about 5%, except beside narrow peaks and in dips. Those at the Fermi level are averaged over about 0.1 eV, so beside a steep edge they take in its tail.", "These states are calculated without spin–orbit coupling, which would split Sn 5p."], "caution": "Some of these results are doubtful; see the notes after them.", "values": {"filled_shells": {"Ga 4s": {"electrons_per_atom": 1.6, "centre_eV": -6.68, "lower_mark_eV": -8.2, "upper_mark_eV": -2.8}, "Ga 4p": {"electrons_per_atom": 3.9, "centre_eV": -2.6, "lower_mark_eV": -4.9, "upper_mark_eV": -0.8}, "Sn 5s": {"electrons_per_atom": 1.8, "centre_eV": -7.77, "lower_mark_eV": -9.1, "upper_mark_eV": -3.4}, "Sn 5p": {"electrons_per_atom": 4.3, "centre_eV": -2.85, "lower_mark_eV": -4.9, "upper_mark_eV": -0.9}}, "states_at_the_fermi_level_per_eV_per_atom": 0.28, "mean_states_per_eV_per_atom_in_ranges_from_the_fermi_level": {"−1.5 to 0 eV": 0.32, "−0.3 to 0 eV": 0.27, "0 to 0.3 eV": 0.3, "0 to 1.5 eV": 0.37}, "shares_at_the_fermi_level_percent": {"Ga 4p": 17, "Sn 5p": 6, "Ga 4s": 2, "Sn 5s": 1, "the rest": 74}, "states_at_the_fermi_level_per_eV_per_atom_of_its_element": {"Ga 4s": 0.037, "Ga 4p": 0.26, "Sn 5s": 0.027, "Sn 5p": 0.18}}, "structure": {"cell": {"a": 16.205, "b": 4.551, "c": 6.966, "beta": 114.25}, "sites": [["Mg", "4i", 0.0953, 0, 0.4676], ["Mg", "4i", 0.1744, 0, 0.9377], ["Mg", "4i", 0.3114, 0, 0.7174], ["Mg", "4i", 0.4704, 0, 0.2421], ["Ga", "4i", 0.3172, 0, 0.3238], ["Sn", "2a", 0, 0, 0]], "relaxed_in": "r²SCAN", "starting_structure": "a calculated one from the Alexandria database"}, "ground_state": {"method": "r²SCAN", "program": "our DFT code", "energy_above_hull_meV_per_atom": 52, "magnetic_order": "none"}, "notes_on_the_results": {"notes": ["Within 1.5 eV of the Fermi level the density of states, per eV and atom and averaged over about 0.1 eV, is highest (0.42) at +0.65 eV. Within 1.5 eV of the Fermi level it is lowest (0.27) at −0.10 eV.", "The rest of the states lies in shells that aren't named, such as most elements' outer s, or in no orbital, as between the atoms. At the Fermi level it is so large that the named shells are a poor description. Most metals' empty p shells aren't projected on, so their neighbours' counts and shares take in part of that weight."]}, "run_times": {"this_property": ["Our DFT code, r²SCAN single point with density of states (11 atoms, 384 k-points, 2,475-point k-mesh for the density of states): 71 s on 16 vCPUs (AMD EPYC)."]}}